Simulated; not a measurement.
{"formula": "LaYRu2Si4", "space_group": "Pm", "property": "electric field gradients and quadrupole couplings", "method": {"name": "r²SCAN", "program": "dft", "known_error": "In our tests on 74 crystals, 83 quadrupole couplings of various elements lay typically 10% from the measured ones, and within 25% four times in five, though small ones can be far off."}, "notes": ["The gradients are for atoms at rest. Vzz is the tensor's principal value of largest size. A coupling is the size of eQVzz/h, for the isotope's tabulated quadrupole moment Q (Stone, IAEA, INDC(NDS)-0833, 2021). A site's number counts its element's sites in the structure's order."], "caution": "Some of these results are doubtful; see the notes after them.", "values": {"sites": {"La": {"Vzz_1e21_V_per_m2": 2.08, "asymmetry": 0.07, "Vzz_axis": "at 52° to its shortest bond (to Si)", "isotope": "139La", "quadrupole_coupling_size_MHz": 10.4, "highest_NQR_line_MHz": 2.22}, "Y": {"Vzz_1e21_V_per_m2": -2.03, "asymmetry": 0.88}, "Ru1": {"Vzz_1e21_V_per_m2": -3.72, "asymmetry": 0.25, "isotope": "101Ru", "quadrupole_coupling_size_MHz": 41.4, "highest_NQR_line_MHz": 12.3}, "Ru2": {"Vzz_1e21_V_per_m2": -3.14, "asymmetry": 0.4, "isotope": "101Ru", "quadrupole_coupling_size_MHz": 35.0, "highest_NQR_line_MHz": 10.2}, "Si1": {"Vzz_1e21_V_per_m2": -2.34, "asymmetry": 0.51}, "Si2": {"Vzz_1e21_V_per_m2": 3.19, "asymmetry": 0.91}, "Si3": {"Vzz_1e21_V_per_m2": 2.52, "asymmetry": 0.64}, "Si4": {"Vzz_1e21_V_per_m2": -2.12, "asymmetry": 0.61}}}, "structure": {"cell": {"a": 4.469, "b": 4.078, "c": 8.266, "beta": 102.38}, "sites": [["La", "1a", 0, 0, 0], ["Y", "1b", 0.1801, 0.5, 0.4044], ["Ru", "1a", 0.7053, 0, 0.5833], ["Ru", "1b", 0.4697, 0.5, 0.8085], ["Si", "1a", 0.2561, 0, 0.6879], ["Si", "1a", 0.6256, 0, 0.2927], ["Si", "1b", 0.5528, 0.5, 0.1102], ["Si", "1b", 0.9198, 0.5, 0.7013]], "relaxed_in": "r²SCAN", "starting_structure": "a calculated one from the Open Quantum Materials Database"}, "ground_state": {"method": "r²SCAN", "program": "dft", "energy_above_hull_meV_per_atom": 3, "magnetic_order": "none"}, "notes_on_the_results": {"notes": ["At Y, Ru1, Ru2, Si1, Si2, Si3 and Si4, a coarser mesh of k-points may change the gradient by up to a quarter, or by 0.04 × 10²¹ V/m² where it is small.", "Where the asymmetry is near 1, Vzz's sign and axis say little."]}, "run_times": {"this_property": ["r²SCAN single point with electric field gradients, 2 runs (8 atoms): 23 s (1,260 k-points) and 37 s (2,640 k-points) on 16 vCPUs (AMD EPYC)."]}}